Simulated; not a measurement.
{"formula": "Ti2NbZnC", "space_group": "P4/mmm", "property": "magnetic moments under pressure", "method": {"name": "r²SCAN, from cells of slightly less and more volume with the shape and atoms relaxed, at 0 K", "program": "dft", "known_error": "In our tests of r²SCAN on three strongly magnetic metals, the net moment's fall with pressure was within 12% of the measured one in two of them, but three times too small in YFe₂, and in 29 crystals whose d ln m/d ln V was 1 or more, another meta-GGA found no magnetic order in half, and typically differed by a factor of two in the rest."}, "caution": "The crystal's structure or ground state is in some doubt; see the notes after the results.", "structure": {"cell": {"a": 4.134, "c": 4.297}, "sites": [["Ti", "2e", 0, 0.5, 0.5], ["Nb", "1a", 0, 0, 0], ["Zn", "1c", 0.5, 0.5, 0], ["C", "1b", 0, 0, 0.5]], "relaxed_in": "r²SCAN", "starting_structure": "a calculated one from the Alexandria database"}, "values": {"log_moment_slope_with_log_volume": 2.11, "hydrostatic_bulk_modulus_GPa": 171}, "ground_state": {"method": "r²SCAN", "program": "dft", "energy_above_hull_meV_per_atom": 102, "magnetic_order": "antiferromagnetic", "kind_of_order_is_decided_in_this_method": false}, "notes_on_the_results": {"notes": ["With 2% less and more volume (steps of 0.02 in ln V), and the shape and atoms relaxed, in the same magnetic order, the pressure changes by +3.55 and −3.27 GPa, which is a bulk modulus of 171 GPa. Each 1% of volume changes a by 0.35% and c by 0.30%.", "The integral of the spin density's size, which is 0.13 μB per atom, changes by −4.08% when squeezed and by +4.35% when stretched, so d ln m/d ln V is 2.11.", "The remaining notes are on the crystal's structure and ground state.", "The magnetic order is undecided, since the lowest states are too close to rank with confidence. Only some starts reach its moments, and DFT often gives such a metal moments that the real one lacks, so this one's may not be real."]}, "run_times": {"this_property": ["r²SCAN relaxation in a fixed cell, 5 runs (10 atoms, 576 k-points, spin-polarised, 1 step): 8 to 37 s each on 16 vCPUs, summing to 84 s."]}}